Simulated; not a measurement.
{"formula": "CrPt6Sn", "space_group": "P4/mmm", "property": "Bader charges", "method": {"name": "r²SCAN, with Bader's analysis of the density", "program": "our DFT code", "known_error": "In our tests on over 100 crystals, our DFT code's and VASP's mean charges of an element differed by 0.01 e in the median, and by about 0.3 e at most, in perchlorates, where our DFT code's match a calculation with all the electrons."}, "notes": ["Sites are numbered by element in the order of the structure's list, and are given only where an element's atoms differ by 0.05 e or more.", "A Bader charge is not an oxidation state: in a salt it's usually smaller, and in an alloy it also counts how the atoms share the space.", "Our own script averages the atoms' charges, and gives any maximum of the density on a bond between two like atoms of a non-metal or metalloid to those atoms.", "Electrons between the atoms, as in an electride, count as an atom's unless the density has a maximum there.", "The values leave out spin–orbit coupling.", "The remaining notes are on the crystal's structure and ground state.", "r²SCAN puts the magnetic metals Cr, Fe and Co too low in energy beside many of their compounds, so one that has been made can seem unstable, most of all where that element is among its competing phases.", "r²SCAN can give a metal moments that are too large, or that the real one lacks, and can choose the wrong order."], "values": {"mean_charges_e": {"Cr": 1.19, "Pt": -0.4, "Sn": 1.23}, "charges_of_unlike_sites_e": {"Pt1": -0.34, "Pt2": -0.47, "Pt3": -0.4}, "mean_basin_volumes_Å3": {"Cr": 9.6, "Pt": 16.9, "Sn": 13.4}}, "structure": {"cell": {"a": 3.962, "c": 7.94}, "sites": [["Cr", "1a", 0, 0, 0], ["Pt", "1c", 0.5, 0.5, 0], ["Pt", "1d", 0.5, 0.5, 0.5], ["Pt", "4i", 0, 0.5, 0.2412], ["Sn", "1b", 0, 0, 0.5]], "relaxed_in": "r²SCAN", "starting_structure": "a calculated one from the Alexandria database"}, "ground_state": {"method": "r²SCAN", "program": "our DFT code", "energy_above_hull_meV_per_atom": 22, "magnetic_order": "ferromagnetic"}, "run_times": {"this_property": ["Our DFT code, r²SCAN single point with Bader charges (8 atoms, 810 k-points, spin-polarised): 80 s on 4 vCPUs (AMD EPYC)."]}}